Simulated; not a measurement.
{"formula": "Cs3Ca2Br4Cl3", "space_group": "Immm", "property": "effective masses", "method": {"name": "r²SCAN+rVV10 without spin–orbit coupling or phonons, as the bare bands' conductivity masses, averaged over each edge's carriers at 300 K", "program": "The DFT code and BoltzTraP2 26.3.1", "known_error": "We have no test on bands as narrow as its holes', whose masses depend strongly on the functional, and whose real carriers often hop as small polarons, while in our tests the electrons' masses of 12 semiconductors were 8% off HSE06's."}, "notes": ["A carrier's mass is the harmonic mean over directions.", "The distance to the next band is the least at one k-point, among the states within 0.1 eV of the edge.", "Coordinates of k are in the reciprocal axes of the conventional cell.", "The remaining notes are on the crystal's structure and ground state.", "The gap of a halide in r²SCAN+rVV10 is typically 25 to 35% too narrow, by our tests."], "values": {"electron_mass_mₑ": 0.43, "electron_masses_by_direction_mₑ": {"along b": 0.39, "along a": 0.4, "along c": 0.5}, "electron_density_of_states_mass_mₑ": 0.42, "effective_density_of_conduction_states_at_300_K_per_cm3": 6.8e+18, "conduction_bottom_at": "Γ", "distance_to_the_next_conduction_band_eV": 0.09, "hole_mass_mₑ": 6.2, "hole_masses_by_direction_mₑ": {"along b": 3.5, "along a": 9.8, "along c": 10}, "hole_density_of_states_mass_mₑ": 6.6, "effective_density_of_valence_states_at_300_K_per_cm3": 4.3e+20, "valence_top_at": "zone-boundary point k = (0.5, 0.5, 0)", "distance_to_the_next_valence_band_eV": 0.0}, "structure": {"cell": {"a": 5.362, "b": 5.638, "c": 28.581}, "sites": [["Cs", "2a", 0, 0, 0], ["Cs", "4i", 0, 0, 0.1807], ["Ca", "4i", 0, 0, 0.4053], ["Br", "4i", 0, 0, 0.3052], ["Br", "4j", 0.5, 0, 0.0915], ["Cl", "2c", 0.5, 0.5, 0], ["Cl", "4j", 0.5, 0, 0.407]], "relaxed_in": "r²SCAN+rVV10", "starting_structure": "a calculated one from the Alexandria database"}, "ground_state": {"method": "r²SCAN+rVV10", "program": "dft", "energy_above_hull_meV_per_atom": 8, "magnetic_order": "none"}, "run_times": {"this_property": ["r²SCAN+rVV10 single point with band energies, 6 runs (12 atoms, 25 k-points): from 7 s (bands at 33 k-points) to 36 s (bands at 320 k-points) on 16 vCPUs, summing to 1.7 min.", "BoltzTraP2, band interpolation and Boltzmann transport (12 atoms, 11 bands, 337 irreducible k-points): 12 s on 4 vCPUs (AMD EPYC).", "Together these used 27 vCPU-minutes."]}}